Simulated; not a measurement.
{"formula": "LaV3O9", "space_group": "P2_1/m", "property": "lattice thermal conductivity", "of": {"temperature_K": 300}, "method": {"name": "the phonons' Boltzmann equation with three-phonon, four-phonon and isotope scattering, and wave-like tunnelling between branches, on forces from r²SCAN", "program": "The DFT code, phono3py 4.13 and FourPhonon 1.3, with our own scripts for the force constants", "known_error": "In our test of r²SCAN near 300 K on 44 crystals that are bonded in three dimensions, it lay typically 13% above single crystals' measured values and 50% above polycrystals', and one in ten was off by a factor of 2."}, "notes": ["The crystal is taken as perfectly ordered, and any mixing of its elements on one kind of site, as in a solid solution, would usually lower the conductivity, and greatly if their masses differ widely.", "The conductivity is a mean over directions, for the perfect lattice as it is at 0 K, whether or not that survives to this temperature.", "The force constants were fitted to the forces in 70 randomly displaced supercells, with Born charges found by perturbation theory with r²SCAN.", "The strongest bonds set the cubic forces' share, which says little of a loosely held atom.", "The carriers' medians are weighted by the heat that each mode carries, and that of the free path needn't be the product of the other two. These medians follow whichever modes still carry the heat, so more scattering can raise them.", "Branches are counted from the lowest at each wavevector.", "The phonons' mesh has 225 wavevectors, and a listed mode's share of the heat is that of all its equivalent wavevectors together. The modes nearest Γ also stand for the longer waves that the mesh misses, so their shares, and those of the lowest frequencies, depend on the mesh.", "Tunnelling between branches is in the conductivity, and is left out of the shares of the heat and of the medians. Tunnelling isn't calculated again for any figure in grains, with one isotope or without four-phonon scattering.", "The grains' walls are taken to scatter every phonon.", "Wavevectors q are in the reciprocal axes of the conventional cell.", "The remaining notes are on the crystal's structure and ground state.", "In our tests on thirteen oxides of pentavalent V, the gap in r²SCAN was from 13% narrower than the measured one to 30% wider, and more often wider."], "values": {"conductivity_W_per_m_K": 2.0, "conductivity_by_axis_W_per_m_K": {"a": 1.5, "b": 2.6, "c": 1.9}, "principal_conductivities_W_per_m_K": [1.4, 1.9, 2.6], "isotopically_pure_conductivity_W_per_m_K": 2.0, "conductivity_in_100_nm_grains_W_per_m_K": 1.8, "lattice_thermal_diffusivity_mm2_per_s": 0.88, "isochoric_heat_capacity_MJ_per_m3_K": 2.27, "heat_carriers": {"median_free_path_nm": 7.3, "median_speed_km_per_s": 2.5, "median_lifetime_ps": 3.1, "percent_of_heat_capacity_that_carries_half_the_heat": 1.7}, "frequency_below_which_heat_is_carried_cm-1": {"50%": 59, "90%": 378}, "percent_of_heat_by_frequency_cm-1": {"0 to 100": 68, "100 to 200": 12, "200 to 300": 5, "300 to 400": 6, "400 to 500": 1, "500 to 600": 2, "600 to 700": 3, "over 700": 2}, "percent_of_heat_by_branch": {"1": 19, "2": 25, "3": 14, "4": 4, "5": 2, "6": 1, "7 to 78": 34}, "modes_that_carry_the_most_heat": [{"branch": 2, "at": "q = (0, 1/5, 0)", "equivalent_wavevectors": 2, "frequency_cm-1": 23, "speed_km_per_s": 3.3, "lifetime_ps": 24, "percent_of_heat": 2.8}, {"branch": 3, "at": "q = (0, 0, 1/5)", "equivalent_wavevectors": 2, "frequency_cm-1": 52, "speed_km_per_s": 5.4, "lifetime_ps": 6.5, "percent_of_heat": 2.7}, {"branch": 2, "at": "q = (1/9, 0, 0)", "equivalent_wavevectors": 2, "frequency_cm-1": 21, "speed_km_per_s": 3.1, "lifetime_ps": 24, "percent_of_heat": 2.6}, {"branch": 2, "at": "q = (0, 1/5, 1/5)", "equivalent_wavevectors": 4, "frequency_cm-1": 33, "speed_km_per_s": 2.8, "lifetime_ps": 14, "percent_of_heat": 2.4}, {"branch": 2, "at": "q = (1/9, 1/5, 0)", "equivalent_wavevectors": 4, "frequency_cm-1": 30, "speed_km_per_s": 3.2, "lifetime_ps": 11, "percent_of_heat": 2.2}, {"branch": 1, "at": "q = (0, 0, 1/5)", "equivalent_wavevectors": 2, "frequency_cm-1": 25, "speed_km_per_s": 2.6, "lifetime_ps": 18, "percent_of_heat": 1.8}, {"branch": 1, "at": "q = (1/9, 1/5, 0)", "equivalent_wavevectors": 4, "frequency_cm-1": 26, "speed_km_per_s": 3.0, "lifetime_ps": 9.8, "percent_of_heat": 1.8}, {"branch": 1, "at": "q = (1/9, 0, −1/5)", "equivalent_wavevectors": 2, "frequency_cm-1": 30, "speed_km_per_s": 2.8, "lifetime_ps": 16, "percent_of_heat": 1.6}], "heat_capacity_weighted_anharmonic_linewidth_percent_of_frequency": 2.9, "cubic_forces_at_classical_thermal_displacements_percent_of_harmonic": 14, "four_phonon_percent_of_heat_carrying_phonons_scattering": 14, "tunnelling_percent_of_conductivity": 20}, "structure": {"cell": {"a": 4.974, "b": 9.489, "c": 7.44, "beta": 100.25}, "sites": [["La", "2e", 0.0784, 0.25, 0.0009], ["V", "2e", 0.7358, 0.25, 0.3487], ["V", "4f", 0.4441, 0.5725, 0.3011], ["O", "2e", 0.0654, 0.25, 0.3532], ["O", "2e", 0.6141, 0.25, 0.125], ["O", "2e", 0.7165, 0.25, 0.723], ["O", "4f", 0.2227, 0.0089, 0.1442], ["O", "4f", 0.2817, 0.1096, 0.7815], ["O", "4f", 0.3883, 0.5926, 0.5598]], "relaxed_in": "r²SCAN", "starting_structure": "a calculated one from the Materials Project"}, "ground_state": {"method": "r²SCAN", "program": "dft", "energy_above_hull_meV_per_atom": 14, "magnetic_order": "none"}, "notes_on_the_results": {"notes": ["The direction of the lowest principal value lies 15° from the normal to b and c.", "The conductivity would be 20% higher without four-phonon scattering, and unchanged in the relaxation-time approximation.", "Our own correction for the longest sound waves, which phono3py's mesh samples poorly, gives 10% of the conductivity.", "A separate calculation of its harmonic spectrum, by frozen waves, found no imaginary mode at its own wavevectors."]}, "run_times": {"this_property": ["Drawing of randomly displaced supercells: 3 s on 4 vCPUs (AMD EPYC).", "r²SCAN single point, 70 runs: from 10 s (130 atoms, 1 k-point) to 38 s (130 atoms, 6 k-points) on 16 vCPUs (AMD EPYC), summing to 24 min.", "r²SCAN single point, 4 runs (78 atoms, 3 k-points): 26 to 27 s each on 4 vCPUs (AMD EPYC), summing to 1.8 min.", "r²SCAN DFPT permittivity and Born charges with their ground state (26 atoms, 48 k-points, further k-points of its own for the field's response): 35 s on 16 vCPUs (Intel Xeon).", "phono3py and FourPhonon, phonon Boltzmann transport with three-phonon scattering and randomly sampled four-phonon processes, after a fit of force constants to given forces (26 atoms, 225 three-phonon q-points): 6.8 min on 16 vCPUs (Intel Xeon).", "Together these used 8.4 vCPU-hours."]}}